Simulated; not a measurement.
{"material": "amorphous Mo₄₁B₄₀W₁₉", "nominal_atomic_percent": {"B": 40.0, "Mo": 41.0, "W": 19.0}, "how_its_cells_were_made": "The learned potential PET-MAD-S 1.6 cooled 6 melts of about 100 atoms (starting temperature 4100 to 4500 K) at 110 to 120 K/ps, with its pressure corrected to DFT's, to 45% of their starting temperature, and then to 300 K in a few ps. VASP, in r²SCAN at one k-point, without spin, then relaxed each glass's atoms and volume at 0 K. So fast a quench leaves more disorder than a real glass has, and the composition may really crystallise or unmix.", "cell": "Number 1 of 5. One cell's values scatter about the glass's.", "atoms_in_the_cell": {"B": 40, "Mo": 41, "W": 19}, "structure": {"method": "A learned potential's quench, relaxed in r²SCAN by VASP.", "cubic_cell_side_angstrom": 10.641, "positions_angstrom": {"B": [[7.41, 3.15, 0.95], [9.14, 8.46, 2.58], [3.48, 2.06, 10.61], [9.07, 2.79, 8.36], [6.22, 2.3, 6.04], [0.14, 5.83, 3.91], [2.79, 2.7, 9.12], [7.47, 5.65, 4.88], [6.6, 3.62, 7.11], [5.82, 9.46, 4.92], [9.25, 7.42, 7.64], [5.8, 3.76, 1.35], [3.29, 7.18, 8.05], [3.65, 5.5, 8.41], [9.85, 7.78, 4.15], [3.07, 5.41, 1.34], [3.06, 3.92, 5.61], [6.5, 2.16, 4.23], [2.25, 1.42, 1.05], [9.29, 10.27, 2.65], [0.27, 5.09, 10.07], [2.73, 0.52, 5.28], [0.46, 9.42, 8.34], [9.13, 6.42, 0.89], [6.73, 9.82, 7.16], [0.13, 2.49, 5.79], [3.52, 6.83, 3.99], [6.46, 10.4, 1.11], [10.35, 10.59, 9.54], [1.41, 10.0, 4.84], [1.26, 7.91, 0.86], [4.36, 6.45, 0.6], [9.06, 9.46, 4.21], [7.97, 7.68, 1.37], [8.26, 2.3, 4.24], [4.01, 10.13, 8.16], [9.01, 5.42, 10.16], [6.84, 8.17, 7.86], [0.72, 3.58, 2.36], [10.6, 3.17, 7.41]], "Mo": [[7.59, 0.37, 5.38], [1.81, 3.65, 0.56], [9.5, 6.26, 5.72], [10.14, 0.88, 7.38], [6.06, 9.73, 9.43], [4.89, 5.47, 2.57], [4.22, 2.2, 4.63], [5.32, 6.67, 9.13], [3.09, 7.89, 2.02], [5.63, 4.33, 5.18], [4.9, 8.38, 6.95], [6.91, 5.9, 7.03], [9.63, 5.15, 8.16], [0.06, 1.44, 1.79], [10.5, 7.6, 9.85], [5.38, 0.4, 3.18], [0.32, 2.4, 9.49], [5.74, 8.2, 1.04], [5.65, 7.17, 4.42], [7.71, 8.22, 5.71], [6.89, 5.59, 0.72], [4.64, 1.45, 8.83], [0.58, 9.11, 2.95], [2.1, 0.43, 9.14], [8.57, 3.37, 6.18], [3.6, 9.04, 4.57], [2.18, 2.11, 6.88], [5.85, 1.78, 0.4], [0.86, 4.62, 5.86], [2.25, 9.57, 6.88], [10.23, 9.1, 6.03], [1.05, 7.15, 7.53], [9.89, 3.79, 3.82], [9.43, 3.92, 1.02], [4.84, 0.38, 6.31], [1.2, 10.02, 0.52], [1.65, 2.45, 4.16], [7.16, 1.44, 7.87], [7.17, 9.15, 3.02], [8.53, 1.48, 10.15], [8.78, 9.68, 0.57]], "W": [[2.35, 6.31, 10.1], [8.68, 9.57, 8.3], [3.57, 6.07, 6.13], [10.05, 0.87, 4.42], [2.56, 0.25, 2.94], [7.89, 1.31, 2.35], [8.63, 6.25, 3.05], [3.91, 2.8, 2.06], [4.45, 3.68, 7.5], [0.62, 5.95, 1.69], [4.37, 4.27, 10.24], [1.73, 4.46, 8.34], [7.23, 4.05, 3.11], [4.04, 10.57, 0.77], [7.28, 4.03, 9.23], [7.92, 7.34, 9.66], [2.33, 4.94, 3.49], [3.36, 8.68, 9.67], [1.44, 7.39, 4.74]]}}, "density": {"method": "The volume that VASP's r²SCAN gave after the learned potential's quench.", "known_error": "Against 31 measured amorphous metals it was 3% high on average, and its root-mean-square error in a change was 9%.", "g_per_cm3": 10.8}, "resistivity": {"method": "Calculated by the Kubo–Greenwood formula, in r²SCAN without spin, by our plane-wave PAW DFT code, at 500 eV on a shifted 3×3×3 mesh. The formula's delta function is broadened to a half-width of 0.1 eV at 1/e of its height. The conductivity is averaged over the axes. The structure is VASP's relaxed one, with no thermal motion, so the temperature enters only by the Fermi function. Spin–orbit coupling, localisation beyond the cell, and a real sample's impurities, voids and surfaces are left out.", "known_error": "It narrowly missed our bar on 93 measured amorphous metals with under 40% of Mn, Fe and Co. It was about 10% low on average, and the root-mean-square error of the logarithm was 26% (32% among films), against 53% for one constant. By a split made afterwards, the 71 that are based on transition metals give 21% against 28%, with 83% of clearly different pairs in the right order, where our bar is 85%. All ten that measure over 300 µΩ cm came out at 0.4 to 0.7 of that. Only one of the 93 held nitrogen, and none was a boride or phosphide of an early transition metal.", "cautions": ["Some of these results are doubtful; see the notes after them."], "at_300_k_microohm_cm": 155.0, "at_other_broadenings_microohm_cm": {"0.05 eV": 182.0, "0.2 eV": 145.0, "0.4 eV": 140.0}, "notes_on_the_results": {"cautions": ["In this cell, the program found no broadening at which the conductivity is level at 300 K.", "Among the checked alloys that were calculated at 100 to 200 µΩ cm, one constant did as well as this method (22%), so a small difference from another such alloy may not be real."]}}, "density_of_states": {"method": "Our sums over the same levels, in r²SCAN without spin, by our plane-wave PAW DFT code, each broadened by exp(−x²/s²) with s = 0.15 eV, and counting both spins.", "known_error": "It wasn't checked against measurements. A measured Sommerfeld coefficient is larger than the bare one, by the electrons' coupling to vibrations and spins.", "at_the_fermi_level_per_ev_and_atom": 0.47}, "run_times": ["r²SCAN ground state and Kubo–Greenwood sums in our DFT code (100 atoms): 121 s on 16 vCPUs (AMD EPYC)."]}